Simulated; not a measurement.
{"formula": "PbCrO4", "space_group": "P2_1/c", "property": "the thermal expansion, the Grüneisen parameter, and the volume and bulk modulus when warm", "method": {"name": "quasi-harmonic phonons, starting from the crystal as relaxed in r²SCAN", "program": "The DFT code; the learned potential PET-OMAD; the learned potential PET-MAD; the learned potential PET-OMat", "settings": {"functional": "r2SCAN", "axes": false}, "run_in": "r²SCAN", "by_quantity": ["bulk modulus: r²SCAN, Reuss's bound at 300 K", "Grüneisen parameter: r²SCAN, quasi-harmonic to first order, at 300 K", "heat capacity: r²SCAN, quasi-harmonic to first order, at constant pressure, with the electrons' part, if any, at 300 K", "linear thermal expansion: r²SCAN, quasi-harmonic to first order, at 300 K; a mean over directions"], "in_general": "Phonons at a few wavevectors are calculated with the crystal pulled and pushed, after relaxing it in the chosen functional. Grüneisen's relation gives the expansion, at the volume of 0 K. Further anharmonicity and magnetic disorder are left out. For 50 simple crystals at 300 K, PBEsol and r²SCAN were typically 5–10% off measurement, and one time in ten a quarter off (Adachi, 2009; Corruccini and Gniewek, 1961; others). The DFT code gives the forces and stresses. Our own scripts take the compliance and the phonons by finite differences, and sum over the modes. Learned potentials, on structures that they relaxed, usually guide the choice of wavevectors and swelling.", "caveats": ["Learned potentials only chose its wavevectors and screened its stability.", "Here the full approximation takes each frequency as a straight line in the strain. In our test on seven cubic crystals, a fifth to a third of its rise over the first-order value came from that simplification.", "This first-order formula was chosen here over the full quasi-harmonic one because it matched measured expansions better, and this crystal may have been among those compared."]}, "caution": "Some of these results are doubtful; see the notes after them.", "structure": {"cell": {"a": 6.805, "b": 7.437, "c": 8.741, "beta": 127.18}, "sites": [["Pb", "4e", 0.1803, 0.1406, 0.2825], ["Cr", "4e", 0.3206, 0.6649, 0.2013], ["O", "4e", 0.1437, 0.6556, 0.6267], ["O", "4e", 0.1936, 0.509, 0.2486], ["O", "4e", 0.3472, 0.5995, 0.0333], ["O", "4e", 0.3983, 0.2113, 0.1125]], "relaxed_in": "r²SCAN", "starting_structure": "a measured one from the Crystallography Open Database"}, "values": {"mean_linear_thermal_expansion_at_300_K_by_r²SCAN_in_10⁻⁶/K": 17.8, "mean_linear_thermal_expansion_from_300_to_1000_K_by_r²SCAN_in_10⁻⁶/K": null, "mean_Grüneisen_parameter_at_300_K_by_r²SCAN": 1.14, "thermal_pressure_coefficient_at_300_K_by_r²SCAN_in_MPa/K": 2.42, "Reuss_bulk_modulus_at_300_K_by_r²SCAN_in_GPa": "39.9 (and 47.7 at 0 K without vibrations)", "heat_capacity_at_constant_pressure_at_300_K_by_r²SCAN_in_J/(K·mol_of_atoms)": 19.3, "volume_at_300_K_with_vibrations_by_r²SCAN_in_Å³_per_atom": "14.96 (and 14.69 without them)", "mean_linear_thermal_expansion_at_300_K_in_the_full_quasi-harmonic_approximation_by_r²SCAN_in_10⁻⁶/K": null, "share_of_the_positive_part_of_the_expansion_at_300_K_that_modes_with_a_negative_Grüneisen_parameter_cancel_by_r²SCAN_in_%": 1}, "notes_on_the_results": {"notes": ["Thermal expansion, quasi-harmonic to first order, in the DFT code with r²SCAN. The phonons are frozen waves at one special wavevector, in a supercell of 48 atoms, with the crystal pulled and pushed by up to 0.8%. The wavevectors were chosen by the learned potentials PET-OMAD and PET-MAD, which give 23.1 and 18.6 × 10⁻⁶/K for the mean coefficient, on structures that the potentials relaxed and DFT didn't. In our tests on smaller cells such a set typically missed a denser one's mean coefficient by 1%, and one time in ten by 4%.", "At 300 K the mean linear coefficient is 17.8 × 10⁻⁶/K. The mean coefficient is 15.2 at 100 K, 17.1 at 200 K, 18.1 at 400 K, 18.3 at 500 K and 18.6 at 700 K. By 1000 K its mean length has changed by over 1.7%, beyond which this first-order theory isn't trusted. At face value, and if the crystal stays solid, it gives 18.7 at 1000 K, 18.8 at 1300 K and an average of 18.4 from 300 to 1000 K, which isn't counted as a result. The modes and the stiffness are kept as at 0 K, so a real crystal's coefficient usually rises further when hot.", "At 300 K the coefficient is the mean Grüneisen parameter, 1.14, times the heat capacity, 2.13 J/(K cm³), over three times the bulk modulus, 45.5 GPa by Reuss's bound, all at the volume that zero-point motion gives at 0 K. The first two multiply to the thermal pressure coefficient, by which the pressure rises at fixed volume: 2.42 MPa/K. The full quasi-harmonic approximation, which lets the crystal soften as it swells, gives 22.9 × 10⁻⁶/K, which differs by over 15%, and so isn't counted as a result. In our test on alkali halides it was, in PBEsol, 30 to 60% above measurement, and in r²SCAN 10 to 25%, while the first-order value was within 10% in both. Here the full approximation takes each frequency as a straight line in the strain. In our test on seven cubic crystals, a fifth to a third of its rise over the first-order value came from that simplification.", "The lowest third of the modes, at 78 cm⁻¹ on average and with 48% of their kinetic energy on Pb, have a Grüneisen parameter of 2.03, and add 13.8 × 10⁻⁶/K to the mean coefficient. For the middle third (257 cm⁻¹, 87% on O) those are 0.59 and 3.5, and for the highest (732 cm⁻¹, 77% on O) 0.17 and 0.5. In our test, a finer set of wavevectors typically moved such a parameter by under 0.1, but by up to 0.4, and a frequency by up to 6%. Modes with a negative Grüneisen parameter cancel 1% of what the rest adds.", "Zero-point motion changes the static crystal's volume by +0.52%, and warming to 300 K by a further +1.31%, which makes 14.96 Å³ per atom. That takes the bulk modulus from the static crystal's 47.7 GPa to 39.9. The heat capacity at 300 K is 18.9 J/(K·mol of atoms) at constant volume, and 19.3 at constant pressure.", "The calculated modes' frequencies follow, in cm⁻¹ at the volume of 0 K, with each one's Grüneisen parameter under an even pressure in brackets. At q = (0, 1/2, 1/2): 2 × 34 (0.15), 2 × 38 (6.01), 2 × 41 (4.90), 2 × 49 (1.55), 2 × 71 (1.41), 2 × 73 (2.19), 2 × 80 (−0.35), 2 × 82 (2.05), 2 × 105 (1.89), 2 × 118 (0.98), 2 × 120 (1.30), 2 × 124 (2.26), 2 × 134 (1.64), 2 × 134 (1.02), 2 × 145 (1.10), 2 × 166 (1.16), 2 × 171 (0.70), 2 × 181 (0.55), 2 × 338 (0.11), 2 × 339 (−0.01), 2 × 363 (0.13), 2 × 370 (0.00), 2 × 372 (0.04), 2 × 376 (0.02), 2 × 391 (0.23), 2 × 394 (0.11), 2 × 417 (0.16), 2 × 420 (0.08), 2 × 853 (0.59), 2 × 866 (0.53), 2 × 878 (0.09), 2 × 888 (−0.01), 2 × 899 (0.14), 2 × 900 (0.13), 2 × 937 (0.02), 2 × 943 (0.12). Here q is in the reciprocal axes of the conventional cell.", "In DFT the crystal is stable at the wavevectors that were calculated, near the volume that zero-point motion gives it, and hasn't been tested elsewhere. It is stable throughout the zone in the learned potentials PET-OMAD, PET-MAD and PET-OMat, on structures that the potentials relaxed and DFT didn't. Left out are defects, melting and other changes of phase, and any anharmonicity beyond the modes' shift with strain."], "on_the_method": {"caveats": ["The wavevectors were chosen by the learned potentials PET-OMAD and PET-MAD, which give 23.1 and 18.6 × 10⁻⁶/K for the mean coefficient, on structures that the potentials relaxed and DFT didn't. In our tests on smaller cells such a set typically missed a denser one's mean coefficient by 1%, and one time in ten by 4%.", "The full quasi-harmonic approximation, which lets the crystal soften as it swells and here, as a simplification, takes each frequency as a straight line in the strain, gives 22.9 × 10⁻⁶/K, which differs by over 15%, and so isn't counted as a result. In our test on alkali halides it was, in PBEsol, 30 to 60% above measurement, and in r²SCAN 10 to 25%, while the first-order value was within 10% in both.", "For the middle third (257 cm⁻¹, 87% on O) those are 0.59 and 3.5, and for the highest (732 cm⁻¹, 77% on O) 0.17 and 0.5. In our test, a finer set of wavevectors typically moved such a parameter by under 0.1, but by up to 0.4, and a frequency by up to 6%."]}}, "run_times": {"this_calculation": ["The learned potential PET-OMAD, relaxation, and quasi-harmonic phonons in supercells (24-atom unit cell): 1.7 min on 4 vCPUs (Intel Xeon).", "The learned potential PET-MAD, relaxation, and quasi-harmonic phonons in supercells (24-atom unit cell): 2.9 min on 4 vCPUs (Intel Xeon).", "The learned potential PET-OMat, relaxation, and quasi-harmonic phonons in supercells (24-atom unit cell): 98 s on 4 vCPUs (Intel Xeon).", "r²SCAN single point, 84 runs: from 8 s (24 atoms, 72 k-points) to 2.7 min (48 atoms, 36 k-points) on 16 vCPUs, summing to 55 min.", "Together these used 15 vCPU-hours."]}}